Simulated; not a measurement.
{"material": "Ni₂B on diamond(111)", "family": "contacts to diamond", "design": {"semiconductor": "diamond", "face": "(111)", "contact": "Ni2B", "termination": null}, "name": "Ni₂B on diamond(111)", "semiconductor": "diamond", "semiconductor_face": "(111)", "contact": "Ni2B", "contact_structure": "relaxed from COD 1511265", "contact_space_group": "I4/mcm", "spin": "none, so any magnetic order is left out", "terminating_element": null, "segregated_element": null, "method": "Periodic cells of alternating semiconductor and contact, each with two interfaces and its own orientation of the contact, which takes the strain. The learned potential PET-MAD chose each cell's endings and arrangement. Our DFT code then relaxed all but the semiconductor's middle in r²SCAN (PAW, 480 eV). A barrier joins r²SCAN's Fermi level to the bulk's HSE06 band edges through the electrostatic potential in that middle, with spin–orbit coupling in the valence edge. It and the interface energy are means of the cell's two interfaces. The interface energy is against the bulk semiconductor and the strained contact, whose strain energy is the learned potential's, at the chemical potentials given, which are in the middle of any range that is left free, and against the pure element for any added atoms. That with no reservoir has each cell at the potentials that favour it least, of those that the two crystals allow. A relaxation has settled once its forces are under 0.12 eV/Å and the next step promises under 0.03 eV, or once they are under 0.35 eV/Å and two steps have gained under 0.03 eV.", "check_against_measurements": {"summary": "This method failed its comparison with measurements on such contacts. Against published hole barriers of 38 contacts on bare or terminated diamond, it was 0.62 eV off (root mean square), and 0.31 eV too high on average. The difference between two contacts or terminations was 0.66 eV off, which ties with the 0.67 eV of predicting none. Compounds and interface energies are unchecked. That comparison came before terminated faces were made to keep their order, and a rerun of most of those cases was no better. The calculated gap is 5.30 eV, against a measured 5.47 (as quoted by Baumann and Nemanich, Journal of Applied Physics 83, 2072, 1998). So these values are this method's, and aren't known to be a real contact's.", "properties": {}}, "notes": ["with one cell, the barrier is that of the arrangement found, and another search could give a different one", "every interface is clean and at 0 K; the search lets the outer 3 to 4 Å of each crystal mix, which for a reactive metal can take up most or all of the contact, as that may be only 11 Å thick", "the search is short and can miss the lowest arrangement, and the barriers have no image lowering or band bending", "the k-mesh is shifted to leave out the zone's centre, so states at a band's very edge aren't sampled; a negative barrier means that the Fermi level lies in the band, and its size is rough", "VASP supplied the band edges' small steps from the k-mesh to the true extrema, and the spin–orbit shift"], "electron_barrier_eV": 4.56, "hole_barrier_eV": 0.74, "hse06_band_gap_eV": 5.3, "interface_energy_J_per_m2": 3.69, "interface_energy_with_no_reservoir_J_per_m2": 4.01, "values_are": "means over the cells", "cells_without_a_result": 0, "barrier_standard_error_eV": 0.14, "barrier_standard_error_is": "from the 0.14 eV by which such a contact's cells usually scatter", "chemical_potentials_against_the_elements_eV": {"C": 0.0, "Ni": -0.22, "B": -0.43}, "cells": [{"contact_face": "(100)", "contact_strains_percent": [3.5, 2.2], "area_angstrom2": 22.0, "formula": "C72B12Ni20", "electron_barrier_eV": 4.56, "hole_barrier_eV": 0.74, "interface_energy_J_per_m2": 3.69, "k_mesh": [6, 6, 1], "largest_force_eV_per_angstrom": 0.254, "relaxation_settled": true, "thickest_mixed_layer_angstrom": 0.0, "contact_atoms": 32, "contact_atoms_over_3.6_angstrom_from_the_semiconductors": 20, "structure_from_the_learned_potential": {"lattice_angstrom": [[0.0, 4.361, 0.0], [-5.035, 0.0, 0.0], [-1.255, 0.803, 31.781]], "species": ["Ni", "Ni", "B", "B", "Ni", "Ni", "Ni", "Ni", "B", "B", "C", "C", "C", "C", "C", "C", "C", "C", "C", "C", "C", "C", "C", "C", "C", "C", "C", "C", "C", "C", "C", "C", "C", "C", "C", "C", "C", "C", "C", "C", "C", "C", "C", "C", "C", "C", "C", "C", "C", "C", "C", "C", "C", "C", "C", "C", "C", "C", "C", "C", "C", "C", "C", "C", "C", "C", "C", "C", "C", "C", "C", "C", "C", "C", "C", "C", "C", "C", "C", "C", "C", "C", "B", "B", "Ni", "Ni", "Ni", "Ni", "B", "B", "Ni", "Ni", "Ni", "Ni", "B", "B", "Ni", "Ni", "Ni", "Ni", "B", "B", "Ni", "Ni"], "cartesian_positions_angstrom": [[-1.545, 3.596, -13.064], [-4.744, 1.417, -13.059], [-3.132, 0.308, -12.258], [-3.163, 2.498, -12.257], [-1.525, 1.422, -11.538], [-4.771, 3.604, -11.537], [-2.3, 3.459, -10.538], [-3.991, 1.276, -10.536], [-0.413, 2.704, -10.012], [-0.844, 0.532, -10.01], [-2.501, 2.944, -8.495], [-3.786, 0.768, -8.497], [-0.042, 2.889, -8.458], [-1.207, 0.704, -8.455], [-3.781, 3.653, -8.057], [-2.502, 1.467, -8.057], [-1.264, 3.635, -7.917], [-5.022, 1.459, -7.919], [-3.777, 3.644, -6.437], [-2.51, 1.46, -6.437], [-1.261, 3.636, -6.396], [-5.027, 1.454, -6.396], [-2.521, 4.368, -5.916], [-3.766, 2.191, -5.921], [-5.031, 4.361, -5.899], [-1.258, 2.183, -5.902], [-2.521, 0.006, -4.367], [-3.772, 2.189, -4.369], [-5.031, 4.361, -4.362], [-1.259, 2.183, -4.366], [-3.774, 0.733, -3.853], [0.002, 2.912, -3.849], [-1.258, 0.731, -3.854], [-2.516, 2.912, -3.851], [-3.777, 0.727, -2.313], [0.0, 2.907, -2.313], [-1.259, 0.727, -2.313], [-2.518, 2.907, -2.313], [-2.518, 1.454, -1.799], [-3.777, 3.634, -1.799], [0.0, 1.454, -1.799], [-1.259, 3.634, -1.799], [-2.518, 1.454, -0.257], [-3.777, 3.634, -0.257], [0.0, 1.454, -0.257], [-1.259, 3.634, -0.257], [-1.259, 2.18, 0.257], [-2.518, 4.361, 0.257], [-3.777, 2.18, 0.257], [0.0, 4.361, 0.257], [-1.259, 2.18, 1.799], [-2.518, 4.361, 1.799], [-3.777, 2.18, 1.799], [0.0, 4.361, 1.799], [0.0, 2.907, 2.313], [-1.259, 0.727, 2.313], [-2.518, 2.907, 2.313], [-3.777, 0.727, 2.313], [-0.004, 2.912, 3.855], [-1.256, 0.729, 3.85], [-2.518, 2.909, 3.853], [-3.77, 0.731, 3.851], [-5.034, 1.458, 4.365], [-3.775, 3.64, 4.364], [-2.51, 1.452, 4.37], [-1.266, 3.636, 4.369], [-5.035, 1.462, 5.903], [-3.78, 3.643, 5.903], [-2.51, 1.459, 5.921], [-1.267, 3.639, 5.919], [-5.044, 0.009, 6.398], [-3.771, 2.189, 6.401], [-1.251, 2.186, 6.44], [-2.525, 4.364, 6.439], [-0.013, 0.016, 7.92], [-3.76, 2.195, 7.923], [-1.245, 2.183, 8.06], [-2.531, 4.359, 8.059], [-4.982, 2.946, 8.458], [-3.824, 0.765, 8.457], [-1.251, 0.706, 8.496], [-2.526, 2.887, 8.5], [-4.612, 3.114, 10.014], [-4.196, 0.932, 10.014], [-2.729, 2.361, 10.54], [-1.047, 0.179, 10.541], [-0.26, 2.21, 11.536], [-3.51, 0.032, 11.537], [-1.902, 1.144, 12.255], [-1.872, 3.32, 12.256], [-0.287, 0.036, 13.061], [-3.486, 2.216, 13.062], [-2.771, 0.037, 13.891], [-0.996, 2.218, 13.892], [-4.404, 1.124, 14.676], [-4.404, 3.315, 14.676], [-1.001, 0.037, 15.5], [-2.771, 2.218, 15.498], [-0.25, 2.217, 16.281], [-3.516, 0.037, 16.283], [-1.886, 3.3, 17.103], [-1.885, 1.131, 17.103], [-3.516, 2.217, 17.889], [-0.255, 0.038, 17.888]]}, "structure_relaxed_in_r2scan": {"lattice_angstrom": [[0.0, 4.361, 0.0], [-5.035, 0.0, 0.0], [-1.257, 0.734, 31.744]], "species": ["Ni", "Ni", "B", "B", "Ni", "Ni", "Ni", "Ni", "B", "B", "C", "C", "C", "C", "C", "C", "C", "C", "C", "C", "C", "C", "C", "C", "C", "C", "C", "C", "C", "C", "C", "C", "C", "C", "C", "C", "C", "C", "C", "C", "C", "C", "C", "C", "C", "C", "C", "C", "C", "C", "C", "C", "C", "C", "C", "C", "C", "C", "C", "C", "C", "C", "C", "C", "C", "C", "C", "C", "C", "C", "C", "C", "C", "C", "C", "C", "C", "C", "C", "C", "C", "C", "B", "B", "Ni", "Ni", "Ni", "Ni", "B", "B", "Ni", "Ni", "Ni", "Ni", "B", "B", "Ni", "Ni", "Ni", "Ni", "B", "B", "Ni", "Ni"], "cartesian_positions_angstrom": [[-1.528, 3.639, -13.057], [-4.772, 1.459, -13.057], [-3.13, 0.344, -12.243], [-3.17, 2.526, -12.243], [-1.522, 1.452, -11.496], [-4.779, 3.633, -11.496], [-2.32, 3.487, -10.544], [-3.979, 1.306, -10.544], [-0.42, 2.715, -9.995], [-0.845, 0.535, -9.996], [-2.512, 2.926, -8.498], [-3.789, 0.746, -8.495], [-0.042, 2.877, -8.45], [-1.223, 0.696, -8.451], [-3.789, 3.632, -8.058], [-2.511, 1.453, -8.054], [-1.273, 3.622, -7.927], [-5.028, 1.444, -7.925], [-3.784, 3.638, -6.44], [-2.521, 1.454, -6.438], [-1.267, 3.63, -6.402], [-5.03, 1.454, -6.402], [-2.524, 4.361, -5.919], [-3.774, 2.181, -5.919], [-5.039, 4.364, -5.906], [-1.264, 2.176, -5.91], [-2.525, 0.003, -4.37], [-3.776, 2.181, -4.369], [-5.039, 4.357, -4.364], [-1.265, 2.174, -4.367], [-3.779, 0.727, -3.855], [-0.001, 2.902, -3.858], [-1.267, 0.725, -3.854], [-2.524, 2.907, -3.858], [-3.777, 0.727, -2.313], [0.0, 2.907, -2.313], [-1.259, 0.727, -2.313], [-2.518, 2.907, -2.313], [-2.518, 1.454, -1.799], [-3.777, 3.634, -1.799], [0.0, 1.454, -1.799], [-1.259, 3.634, -1.799], [-2.518, 1.454, -0.257], [-3.777, 3.634, -0.257], [0.0, 1.454, -0.257], [-1.259, 3.634, -0.257], [-1.259, 2.18, 0.257], [-2.518, 4.361, 0.257], [-3.777, 2.18, 0.257], [0.0, 4.361, 0.257], [-1.259, 2.18, 1.799], [-2.518, 4.361, 1.799], [-3.777, 2.18, 1.799], [0.0, 4.361, 1.799], [0.0, 2.907, 2.313], [-1.259, 0.727, 2.313], [-2.518, 2.907, 2.313], [-3.777, 0.727, 2.313], [-0.004, 2.914, 3.854], [-1.257, 0.73, 3.858], [-2.516, 2.907, 3.857], [-3.774, 0.73, 3.856], [-5.034, 1.464, 4.365], [-3.775, 3.638, 4.366], [-2.514, 1.452, 4.37], [-1.263, 3.633, 4.371], [-5.036, 1.461, 5.906], [-3.774, 3.635, 5.907], [-2.512, 1.452, 5.919], [-1.26, 3.633, 5.919], [-5.04, 0.008, 6.404], [-3.767, 2.183, 6.399], [-1.258, 2.179, 6.439], [-2.517, 4.359, 6.438], [-0.009, 0.013, 7.927], [-3.768, 2.195, 7.923], [-1.251, 2.182, 8.058], [-2.523, 4.364, 8.059], [-4.997, 2.941, 8.449], [-3.816, 0.761, 8.449], [-1.242, 0.709, 8.499], [-2.531, 2.889, 8.497], [-4.62, 3.111, 9.994], [-4.193, 0.93, 9.994], [-2.719, 2.342, 10.547], [-1.06, 0.161, 10.548], [-0.261, 2.197, 11.497], [-3.518, 0.017, 11.497], [-1.91, 1.128, 12.244], [-1.868, 3.308, 12.244], [-0.267, 0.017, 13.059], [-3.512, 2.197, 13.059], [-2.762, 0.015, 13.863], [-1.016, 2.196, 13.863], [-4.407, 1.105, 14.664], [-4.407, 3.286, 14.664], [-1.018, 0.018, 15.484], [-2.761, 2.198, 15.484], [-0.243, 2.197, 16.261], [-3.536, 0.016, 16.261], [-1.89, 3.288, 17.081], [-1.888, 1.108, 17.081], [-3.534, 2.195, 17.882], [-0.245, 0.015, 17.882]]}}], "notes_on_the_results": {"notes": ["the search could add or remove atoms at the chemical potentials given, as if from a reservoir, and the interface energy includes what that gained; had the two crystals been their only source, with pure elements left over, the same cells would give 4.01 J/m², or less if those elements reacted in turn"]}, "run_times": ["structure search with the learned potential PET-MAD (104 atoms): 787 s on 16 vCPUs (AMD EPYC).", "r²SCAN relaxation in our DFT code (104 atoms): 183 s on 16 vCPUs (Intel Xeon).", "r²SCAN single point in our DFT code (104 atoms): 478 s on 16 vCPUs (Intel Xeon)."]}